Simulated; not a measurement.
{"formula": "Y2CuAuSn2", "space_group": "Pm", "property": "plasma frequency and Fermi velocity", "method": {"name": "r²SCAN", "program": "The DFT code and BoltzTraP2 26.3.1", "known_error": "In our tests on 28 metals, its plasma frequencies missed the measured ones by 13% in the median and were mostly too high, most of all in the magnets Fe and FeSn, at 1.7 and 2.6 times the measured."}, "notes": ["BoltzTraP2 interpolated the bands from 736 irreducible k-points. The sums over the Fermi surface are at 300 K, without spin–orbit coupling. The plasma frequency is Drude's, unscreened. All electrons are taken to have one mean free path λ, which isn't calculated. Correlations that make electrons heavier are left out."], "caution": "Some of these results are doubtful; see the notes after them.", "values": {"plasma_frequency_eV": 1.01, "rms_fermi_velocity_1e5_m_per_s": 3.0, "resistivity_times_mean_free_path_1e-16_ohm_m2": 155, "lowest_plasma_frequency_eV": 0.91, "highest_plasma_frequency_eV": 1.11, "resistivity_times_mean_free_path_along_best_axis_1e-16_ohm_m2": 133, "resistivity_times_mean_free_path_along_worst_axis_1e-16_ohm_m2": 177}, "structure": {"cell": {"a": 8.069, "b": 4.651, "c": 15.425, "beta": 99.89}, "sites": [["Y", "1a", 0, 0, 0], ["Y", "1a", 0.2437, 0, 0.7508], ["Y", "1a", 0.4926, 0, 0.5022], ["Y", "1a", 0.7469, 0, 0.2444], ["Y", "1b", 0.0038, 0.5, 0.5031], ["Y", "1b", 0.2458, 0.5, 0.2445], ["Y", "1b", 0.5001, 0.5, 0.0029], ["Y", "1b", 0.7564, 0.5, 0.7543], ["Cu", "1a", 0.1847, 0, 0.5647], ["Cu", "1a", 0.687, 0, 0.0598], ["Cu", "1a", 0.9375, 0, 0.8147], ["Cu", "1b", 0.185, 0.5, 0.0598], ["Au", "1a", 0.4351, 0, 0.3119], ["Au", "1b", 0.4374, 0.5, 0.814], ["Au", "1b", 0.6865, 0.5, 0.5647], ["Au", "1b", 0.9357, 0.5, 0.3123], ["Sn", "1a", 0.1237, 0, 0.3792], ["Sn", "1a", 0.3714, 0, 0.1193], ["Sn", "1a", 0.6329, 0, 0.8787], ["Sn", "1a", 0.8815, 0, 0.6298], ["Sn", "1b", 0.1191, 0.5, 0.8779], ["Sn", "1b", 0.3661, 0.5, 0.625], ["Sn", "1b", 0.6233, 0.5, 0.3751], ["Sn", "1b", 0.8727, 0.5, 0.1193]], "relaxed_in": "r²SCAN", "starting_structure": "a calculated one from the Open Quantum Materials Database"}, "ground_state": {"method": "r²SCAN", "program": "dft", "energy_above_hull_meV_per_atom": 9, "magnetic_order": "none"}, "notes_on_the_results": {"notes": ["The plasma frequency is 1.11 eV at 17° from the normal to the bc plane, 0.98 along b and 0.91 at 17° from c, with a root mean square of 1.01. On their own k-mesh, these sums have 0.10 states per eV and atom at the Fermi level.", "The resistivity times λ is 133 × 10⁻¹⁶ Ω m² at 17° from the normal to the bc plane, 160 along b and 177 at 17° from c, with a harmonic mean of 155.", "In this method it has few carriers, whose number rests on a slight overlap of the bands, so these figures are only rough."]}, "run_times": {"this_property": ["r²SCAN single point with band energies, 7 runs (24 atoms, 84 k-points): from 32 s (bands at 46 k-points) to 7.6 min (bands at 736 k-points) on 16 vCPUs, summing to 27 min.", "BoltzTraP2, band interpolation and Boltzmann transport, 4 runs (24 atoms): from 2 s (7 bands, 46 irreducible k-points) to 4 s (8 bands, 736 irreducible k-points) on 4 vCPUs (AMD EPYC), summing to 11 s.", "Together these used 7.3 vCPU-hours."]}}